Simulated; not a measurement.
{"formula": "Cs3UI6", "space_group": "P4_2/m", "property": "Bader charges", "method": {"name": "r²SCAN+U (U = 1 eV on uranium), with Bader's analysis of the density", "program": "our DFT code", "known_error": "In our tests on over 100 crystals, our DFT code's and VASP's mean charges of an element differed by 0.01 e in the median, and by about 0.3 e at most, in perchlorates, where our DFT code's match a calculation with all the electrons."}, "notes": ["A Bader charge is not an oxidation state: in a salt it's usually smaller, and in an alloy it also counts how the atoms share the space.", "Our own script averages the atoms' charges, and gives any maximum of the density on a bond between two like atoms of a non-metal or metalloid to those atoms.", "The values leave out spin–orbit coupling.", "The remaining notes are on the crystal's structure and ground state.", "The ground state's moments on uranium are the spins alone, without the orbital moments that spin–orbit coupling brings. The real moments on uranium, and their order, may be quite different, or they may vanish.", "In our tests on UO₂, CeO₂ and CeF₃, the gap in r²SCAN+U was about 1 to 3 eV too narrow (against the measured gaps in Chen and Kaltsoyannis, J. Phys. Chem. C 126, 11426, 2022; Lukens et al., Chemical Science, 2023; and Itoh et al., Journal of Luminescence, 2009).", "With spin–orbit coupling a gap in r²SCAN+U is usually too narrow, so it needn't be nearer the real one than the gap without.", "r²SCAN+U can choose the wrong magnetic order, or give one to a crystal that really has none."], "caution": "The crystal's structure or ground state is in some doubt; see the notes after the results.", "structure": {"cell": {"a": 10.693, "c": 8.806}, "sites": [["Cs", "2a", 0, 0, 0], ["Cs", "4j", 0.412, 0.2321, 0], ["U", "2c", 0, 0.5, 0], ["I", "4j", 0.2847, 0.5713, 0], ["I", "8k", 0.0616, 0.2994, 0.2517]], "relaxed_in": "r²SCAN+U (U = 1 eV on uranium)", "starting_structure": "a guess, made by putting other elements into another crystal's structure, and relaxing or resizing it with learned potentials"}, "values": {"mean_charges_e": {"Cs": 0.84, "U": 1.88, "I": -0.73}, "mean_basin_volumes_Å3": {"Cs": 42.4, "U": 24.2, "I": 57.1}}, "ground_state": {"method": "r²SCAN+U", "program": "our DFT code", "energy_above_hull_meV_per_atom": 0, "magnetic_order": "ferromagnetic", "kind_of_order_is_decided_in_this_method": false}, "notes_on_the_results": {"notes": ["The remaining notes are on the crystal's structure and ground state.", "The magnetic order is undecided, since the lowest states are too close to rank with confidence. The spins lie 8.7 Å or more apart and hardly couple, so they would be paramagnetic at all but the lowest temperatures.", "The gap depends on the order: in r²SCAN+U and on the same k-points, another state, with opposed spins and no net moment, has a gap that is 0.11 eV wider.", "The ground state's band edges weren't searched for again with spin–orbit coupling, so its gap with that may be too wide."]}, "run_times": {"this_property": ["Our DFT code, r²SCAN+U single point with Bader charges (20 atoms, 54 k-points, spin-polarised): 76 s on 16 vCPUs (Intel Xeon)."]}}